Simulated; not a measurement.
{"formula": "HfRu4Zn2Ge", "space_group": "P4/mmm", "property": "orbital make-up of the electronic states", "method": {"name": "r²SCAN, with Löwdin's projections of the states", "program": "our DFT code", "known_error": "In our tests on 61 crystals, our DFT code and VASP agreed within 0.05 eV on a centre and 1 point on a share nine times in ten, but another choice of orbitals often changes a share by 10 to 60% of itself, and typically moves a centre by 0.1 eV, or by 0.3 for an early metal's d and 0.7 for a metal's p."}, "notes": ["Our DFT code projects the states on free atoms' orbitals, made orthogonal by Löwdin's method, and our own script averages over energy, so counts and shares are approximate.", "A shell's centre is the mean energy of the middle 80% of its filled states, over all its element's atoms, and its marks are the means around their 10% and 90% points. Its count includes its share of the bonds, so a formally empty shell has one too.", "In our tests against measurement (in arXiv:1505.05245 and arXiv:2007.11150), r²SCAN put the d states of Zn and Cd 1.6 to 3.2 eV too high.", "Energies are from the Fermi level, and states are counted down to −12 eV, or −17 for Hf 5d, Zn 3d, Ge 4s and Ge 4p. A shell may have gaps between its marks, so its centre is a mean and needn't be a level. Weight in a distant band can pull a mark far out, and the centre too.", "Densities of states are of both spins, and are converged to about 5%, except beside narrow peaks and in dips. Those at the Fermi level are averaged over about 0.1 eV, so beside a steep edge they take in its tail.", "The rest of the states lies in shells that aren't named, such as most elements' outer s, or in no orbital, as between the atoms. Most metals' empty p shells aren't projected on, so their neighbours' counts and shares take in part of that weight.", "These states are calculated without spin–orbit coupling, which would split Hf 5d."], "caution": "The crystal's structure or ground state is in some doubt; see the notes after the results.", "values": {"filled_shells": {"Hf 5d": {"electrons_per_atom": 3.0, "centre_eV": -2.59, "lower_mark_eV": -5.5, "upper_mark_eV": -0.8}, "Ru 4d": {"electrons_per_atom": 7.6, "centre_eV": -2.09, "lower_mark_eV": -4.8, "upper_mark_eV": -0.4}, "Zn 3d": {"electrons_per_atom": 9.9, "centre_eV": -6.97, "lower_mark_eV": -7.2, "upper_mark_eV": -6.2}, "Ge 4s": {"electrons_per_atom": 1.3, "centre_eV": -9.57, "lower_mark_eV": -10.5, "upper_mark_eV": -5.0}, "Ge 4p": {"electrons_per_atom": 2.9, "centre_eV": -4.09, "lower_mark_eV": -6.8, "upper_mark_eV": -1.2}}, "states_at_the_fermi_level_per_eV_per_atom": 0.73, "mean_states_per_eV_per_atom_in_ranges_from_the_fermi_level": {"−1.5 to 0 eV": 1.14, "−0.3 to 0 eV": 0.9, "0 to 0.3 eV": 0.66, "0 to 1.5 eV": 0.32}, "shares_at_the_fermi_level_percent": {"Ru 4d": 83, "Hf 5d": 4, "Ge 4p": 3, "Zn 3d": 1, "the rest": 9}, "states_at_the_fermi_level_per_eV_per_atom_of_its_element": {"Hf 5d": 0.21, "Ru 4d": 1.2, "Zn 3d": 0.043, "Ge 4s": 0.005, "Ge 4p": 0.15}}, "structure": {"cell": {"a": 4.309, "c": 6.139}, "sites": [["Hf", "1a", 0, 0, 0], ["Ru", "4i", 0, 0.5, 0.2689], ["Zn", "1b", 0, 0, 0.5], ["Zn", "1c", 0.5, 0.5, 0], ["Ge", "1d", 0.5, 0.5, 0.5]], "relaxed_in": "r²SCAN", "starting_structure": "a calculated one from the Open Quantum Materials Database"}, "ground_state": {"method": "r²SCAN", "program": "our DFT code", "energy_above_hull_meV_per_atom": 89, "magnetic_order": "ferromagnetic", "kind_of_order_is_decided_in_this_method": false}, "notes_on_the_results": {"notes": ["Within 1.5 eV of the Fermi level the density of states, per eV and atom and averaged over about 0.1 eV, is highest (1.29) at −0.65 eV. Within 1.5 eV of the Fermi level it is lowest (0.15) at +1.25 eV.", "The remaining notes are on the crystal's structure and ground state.", "The magnetic order is undecided, since the lowest states are too close to rank with confidence. DFT often gives a metal weak moments that the real one lacks, so this one's may not be real."]}, "run_times": {"this_property": ["Our DFT code, r²SCAN single point with density of states (8 atoms, 384 k-points, 2,475-point k-mesh for the density of states, spin-polarised): 28 s on 16 vCPUs (Intel Xeon)."]}}